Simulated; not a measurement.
{"formula": "Gd2OS2", "space_group": "P2_1/c", "property": "dielectric response", "method": {"name": "r²SCAN finite displacements for the vibrations and the Born charges, by forces and Berry phases, and HSE06 perturbation theory for the electronic permittivity, at 0 K, in its magnetic order", "program": "dft", "known_error": "In our tests of this method on magnetic insulators in which HSE06 gave a value, most of them with a U, the electronic permittivity was typically 5% from the measured one (12 crystals, whose mean errors reached 10%), and the static one typically 7% (15, many measured at room temperature, whose mean errors reached 21%)."}, "notes": ["The indices and the reflectance, at normal incidence, hold well below the gap and above the vibrations, and the polarisability is by Clausius and Mossotti's relation. A single permittivity is a mean over directions, and the single index and the reflectance follow from the mean electronic permittivity. The principal indices are listed lowest first, and the birefringence is their spread.", "Tensors have x along a and y in the plane of a and b, and a Born tensor is that of the atom at its site's listed position, with a row for each direction of the field. An element's sites are numbered in the structure's order.", "The listed frequencies are harmonic, at Γ and transverse, with each degenerate set given once. Stability away from Γ wasn't calculated.", "The remaining notes are on the crystal's structure and ground state.", "The gap in r²SCAN is typically 20 to 30% too narrow, by our tests.", "r²SCAN can choose the wrong magnetic order, or give one to a crystal that really has none."], "caution": "Some of these results are doubtful; see the notes after them.", "values": {"static_permittivity": 17.3, "electronic_permittivity": 5.65, "ionic_permittivity": 11.7, "refractive_index": 2.38, "principal_refractive_indices": [2.332, 2.391, 2.41], "birefringence": 0.078, "reflectance_below_the_gap": 0.166, "electronic_polarisability_Å3_per_formula_unit": 14.5, "static_permittivity_tensor": [[17.4, 0, 0], [0, 16.9, 0], [0, 0, 17.8]], "electronic_permittivity_tensor": [[5.62, 0, -0.19], [0, 5.71, 0], [-0.19, 0, 5.63]], "born_charges_e": [{"site": "Gd1", "mean": 4.08, "tensor": [[4.01, 0.26, -0.27], [0.2, 4.07, -0.12], [-0.16, -0.08, 4.15]]}, {"site": "Gd2", "mean": 3.95, "tensor": [[3.95, -0.01, -0.07], [0.15, 4.18, -0.01], [-0.09, -0.07, 3.73]]}, {"site": "O", "mean": -2.96, "tensor": [[-3.02, 0.19, 0.04], [0.22, -3.02, 0.09], [-0.04, 0.09, -2.84]]}, {"site": "S1", "mean": -2.56, "tensor": [[-2.58, -0.18, 0.38], [-0.2, -2.5, -0.2], [0.29, -0.19, -2.62]]}, {"site": "S2", "mean": -2.51, "tensor": [[-2.36, -0.21, -0.09], [-0.11, -2.73, 0.19], [0, 0.36, -2.43]]}], "infrared_active_frequencies_cm-1": [67, 82, 96, 103, 111, 125, 140, 155, 156, 173, 177, 185, 197, 201, 212, 220, 225, 229, 249, 266, 290, 362, 365, 401, 413, 447, 450], "permittivity_that_each_adds": [0.04, 0.12, 0.0, 0.12, 0.03, 0.05, 1.22, 1.47, 0.04, 0.28, 0.05, 1.41, 1.97, 1.31, 0.87, 0.43, 0.02, 0.65, 0.0, 0.11, 0.1, 0.27, 0.47, 0.16, 0.42, 0.05, 0.02], "other_optical_frequencies_cm-1": [65, 80, 81, 95, 99, 108, 116, 122, 129, 141, 154, 174, 182, 185, 200, 214, 214, 229, 232, 257, 268, 268, 271, 294, 366, 366, 390, 404, 455, 500], "highest_polar_longitudinal_frequency_cm-1": 480}, "structure": {"cell": {"a": 8.356, "b": 6.999, "c": 6.928, "beta": 99.21}, "sites": [["Gd", "4e", 0.0777, 0.1406, 0.3178], ["Gd", "4e", 0.3619, 0.5545, 0.2492], ["O", "4e", 0.117, 0.0871, 0.6492], ["S", "4e", 0.1784, 0.6384, 0.5704], ["S", "4e", 0.4227, 0.2237, 0.47]], "relaxed_in": "r²SCAN", "starting_structure": "a measured one from the Crystallography Open Database"}, "ground_state": {"method": "r²SCAN", "program": "dft", "energy_above_hull_meV_per_atom": 4, "magnetic_order": "antiferromagnetic", "kind_of_order_is_decided_in_this_method": false}, "notes_on_the_results": {"notes": ["Those differ slightly, which adds to the error of any difference between the runs, and can by itself fail a check.", "Perturbation theory here doesn't take r²SCAN with spin, so the electronic permittivity is HSE06's, on the same structure. The field's k-mesh was a little too coarse. So HSE06's response is corrected by half of the change that PBEsol shows from that mesh to a converged one, since HSE06's electronic permittivity changed by about that share in our tests. Uncorrected, the mean electronic permittivity is 5.60.", "Of the 11.7 that the ions add to the mean permittivity, 1.97 comes from the vibration at 197 cm⁻¹ (kinetic energy 84% S and 14% Gd), 1.47 from that at 155 cm⁻¹ (50% Gd and 49% S) and 1.41 from that at 185 cm⁻¹ (84% S and 13% Gd). The lowest vibration that adds 0.1 or more is at 82 cm⁻¹ (90% Gd), and adds 0.12. The polar vibrations' mean frequency, weighted by what each adds and taken over inverse squares, is 183 cm⁻¹.", "The lowest optical vibration's kinetic energy is 86% Gd and 13% S, and the highest one's 97% O.", "The structure's symmetry forbids piezoelectricity.", "For comparison, the crystal was relaxed again and calculated wholly in PBEsol. Its volume there is 3.6% smaller. Its gap on the k-mesh is then 1.88 eV. That gives a mean electronic permittivity of 7.20 and a static one of 19.0, with the lowest vibration at 62 cm⁻¹. That relaxation, and any run in PBEsol with phonons or Berry phases, count in this record's times, but not in its values.", "The remaining notes are on the crystal's structure and ground state.", "The magnetic order is undecided, since the lowest states are too close to rank with confidence."]}, "run_times": {"this_property": ["r²SCAN finite-difference Γ-point phonons with their ground state (40 atoms, 24 k-points, spin-polarised): 63 min on 16 vCPUs (Intel Xeon).", "r²SCAN single point with Berry-phase polarisation, 31 runs (40 atoms, 50 k-points, spin-polarised): 29 s to 4.9 min each on 16 vCPUs, summing to 85 min.", "HSE06 single point (40 atoms, 9 k-points, spin-polarised): 69 s on 16 vCPUs (AMD EPYC).", "HSE06 DFPT permittivity and Born charges with their ground state (40 atoms, 9 k-points, spin-polarised): 81 min on 32 vCPUs (Intel Xeon).", "PBEsol single point (40 atoms, 12 k-points, spin-polarised): 29 s on 4 vCPUs (AMD EPYC).", "PBEsol single point, 2 runs (40 atoms, 60 k-points, spin-polarised): 20 to 25 s each on 16 vCPUs.", "PBEsol single point with band energies, 4 runs (40 atoms, 60 k-points, spin-polarised): from 54 s (bands at 21 k-points) to 1.7 min (bands at 60 k-points) on 16 vCPUs, summing to 4.8 min.", "PBEsol DFPT permittivity and Born charges with their ground state (40 atoms, 9 k-points, spin-polarised): 17 min on 16 vCPUs (Intel Xeon).", "PBEsol DFPT permittivity and Born charges with their ground state (40 atoms, 24 k-points, further k-points of its own for the field's response, spin-polarised): 2.7 min on 16 vCPUs (AMD EPYC).", "PBEsol relaxation (40 atoms, 12 k-points, spin-polarised, 6 steps): 25 s on 16 vCPUs (AMD EPYC).", "PBEsol DFPT Γ-point phonons, permittivity and Born charges with their ground state (40 atoms, 24 k-points, further k-points of its own for the field's response, spin-polarised): 14 min on 16 vCPUs (AMD EPYC).", "Together these used 93 vCPU-hours."]}}